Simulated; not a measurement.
{"formula": "S", "space_group": "Fddd", "property": "band gap under pressure", "method": {"name": "r²SCAN+rVV10, from cells of slightly less and more volume with the shape and atoms relaxed, at 0 K", "program": "dft", "known_error": "In our tests of r²SCAN on nine mostly stiff crystals without moments, the gap's dE/d ln V was on average 1.0 eV from the measured one and its dE/dP 7 meV per GPa, though a soft crystal's error per GPa can be many times that."}, "notes": ["Its molecules, chains or layers are only weakly bound to one another, so the modulus, and any slope per GPa, is rough.", "The remaining notes are on the crystal's structure and ground state.", "A crystal with this formula and space group has been made, but this one began from another, predicted structure, and needn't have the same arrangement of atoms.", "The gap in r²SCAN+rVV10 is typically 20 to 30% too narrow, by our tests."], "caution": "Some of these results are doubtful; see the notes after them.", "values": {"gap_slope_with_pressure_meV_per_GPa": -225, "gap_slope_with_log_volume_eV": 1.3, "least_direct_gap_slope_with_log_volume_eV": 0.5, "hydrostatic_bulk_modulus_GPa": 5.8}, "measured": ["Measured on S (orthorhombic, Fddd): bulk modulus 7.7 GPa.", "Measured on S (orthorhombic, Fddd): pressure slope of the gap -74 meV/GPa (298 K, indirect gap, up to 25 GPa, optical absorption)."], "structure": {"origin_choice": 2, "cell": {"a": 4.848, "b": 11.63, "c": 18.46}, "sites": [["S", "16f", 0.125, 0.2749, 0.125], ["S", "16g", 0.125, 0.125, 0.3113]], "relaxed_in": "r²SCAN+rVV10", "starting_structure": "a calculated one from the Alexandria database"}, "ground_state": {"method": "r²SCAN+rVV10", "program": "dft", "energy_above_hull_meV_per_atom": 86, "band_gap_eV": 1.76, "magnetic_order": "none"}, "notes_on_the_results": {"notes": ["With 2% less and more volume (steps of 0.02 in ln V), and the shape and atoms relaxed, the pressure changes by +0.12 and −0.11 GPa, which is a bulk modulus of 5.8 GPa. Each 1% of volume changes a by 0.41%, b by 0.27% and c by 0.32%.", "The r²SCAN+rVV10 gap changes by −27 meV when squeezed and by +25 meV when stretched, so dE/d ln V is 1.30 eV and dE/dP is −224.9 meV per GPa.", "The least direct gap changes by −10 meV when squeezed and by +10 meV when stretched, so its dE/d ln V is 0.50 eV and its dE/dP is −86.2 meV per GPa.", "A small strain leads to a lower energy, so the structure may be unstable, and these results are for it with its symmetry kept.", "A slope of under 1 eV in the volume is within the method's error, so even its sign is unsure.", "The remaining notes are on the crystal's structure and ground state.", "Another structure of this formula, a measured one (COD 9011362) in space group Fddd too, made of separate S₈ molecules, lies 86 meV per atom below the crystal."]}, "run_times": {"this_property": ["r²SCAN+rVV10 relaxation in a fixed cell, 8 runs (8 atoms, 160 k-points): from 5 s (1 step) to 13 s (4 steps) on 16 vCPUs (Intel Xeon), summing to 72 s.", "r²SCAN+rVV10 single point with band energies, 3 runs (8 atoms, 48 k-points): from 26 s (bands at 31 k-points) to 31 s (bands at 44 k-points) on 4 vCPUs (Intel Xeon), summing to 83 s.", "Together these used 25 vCPU-minutes."]}}